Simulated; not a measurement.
{"material": "amorphous Zr₀.₇Nb₀.₃O₂.₁₅ on SiGe₃", "family": "amorphous insulators on silicon, germanium and other cubic channels", "design": {"channel": "SiGe3", "host": "Zr", "guest": "Nb", "share": 0.3, "nitrogen": 0}, "what": "band alignment of amorphous Zr₀.₇Nb₀.₃O₂.₁₅ and SiGe₃(001), as the mean of 10 stacks", "method": "A stack is periodic, with two abrupt interfaces on SiGe₃(001), and has no native oxide, interlayer, hydrogen or fixed charge. The insulator has just enough extra anions to take the electrons of the faces' cut bonds. The channel is an unstrained, ordered cell of eight atoms, and not a random alloy. The insulator was melted and quenched between the faces by the learned potential PET-MAD, with every mass set to 25 u, under restraints that keep the channel whole, its back bonds free of anions, the anions apart and the film unpolarised. Then r²SCAN relaxed it for up to about eight steps at one k-point, with the channel's inner planes held, and lined up the two sides by the potentials at their atoms. The insulator's edges are medians over 6 cells of the glass alone, which PET-MAD quenched and r²SCAN relaxed. They are from PBE0 with 1/ε∞ of exact exchange, in one snapshot of PET-MAD's zero-point and 300 K vibrations. The channel's edges are HSE06's at r²SCAN's lattice, with the valence edge raised as spin–orbit coupling raises r²SCAN's. The code is our DFT code, but for the channel's lattice and spin–orbit shift and the glass's ε∞, which are VASP's. The optical permittivity is from r²SCAN in VASP.", "check_against_measurements": {"summary": "This method failed its check, against internal photoemission from one group on 12 channels and photoemission from seven groups on silicon. Between channels, a change in the insulator's conduction edge over the channel's valence edge was 0.68 eV off (root mean square), where 0.5 was allowed and predicting no change gives 0.70. A change of insulator was 0.69 eV off for electrons, against 0.64, and 0.87 for holes, against 0.92. Without silica, both were about twice as far off as predicting no change. Against internal photoemission, the conduction edges of insulators other than silica lay 0.5 eV too low on silicon, on average, and 0.5 eV too high on germanium. Barriers for holes were 0.7 eV too high on average, and Al₂O₃'s and HfO₂'s on silicon 0.9 to 2.3 eV too high. Nine of the alloy channels weren't compared, SiGe among them. The channel's gap, which the barrier for electrons subtracts, is unchecked, as are the density, the permittivity and the bonds.", "properties": {}}, "caveats": ["The potential feels no long-range field, and it sets where the ions near the interface end up, and so the interface's dipole. Melting eight pairs again in r²SCAN moved their mean barriers by up to 0.7 eV, and the standard errors leave that out.", "A stack has a gap if r²SCAN gives it over 0.3 eV at its one k-point. The others are averaged in, and the mean is unsound if they are the majority.", "By our own rule, a cell is partly crystallised if its cations' strongest Bragg peak is over half a perfect crystal's. Glassy ones have 0.15 to 0.4 of it, and some lie between.", "The hybrid's gaps of these glasses can miss those of real films by about 2 eV either way. Silica's is 9.9 eV against a measured 8.9 (Afanas'ev and Stesmans, 2000)."], "percent_of_stacks_with_a_gap": 100.0, "channel_gap_ev": 0.817, "values": {"electron_barrier_ev": 1.269, "hole_barrier_ev": 2.968, "insulator_gap_ev": 5.054, "density_g_cm3": 4.84, "optical_permittivity": 4.393}, "standard_errors_of_sampling": {"electron_barrier_ev": 0.144, "hole_barrier_ev": 0.128, "insulator_gap_ev": 0.147, "density_g_cm3": 0.087, "optical_permittivity": 0.08}, "standard_deviation_between_stacks_ev": 0.346, "with_the_glass_edges_from": {"r2scan": {"electron_barrier_ev": 0.83, "hole_barrier_ev": 2.184}, "hse06": {"electron_barrier_ev": 1.088, "hole_barrier_ev": 2.891}, "dielectric_dependent_pbe0_at_rest": {"electron_barrier_ev": 1.382, "hole_barrier_ev": 3.148}}, "partly_crystallised_but_counted_with_the_rest": {"stacks": "0 of 10", "cells_of_the_glass": "0 of 6"}, "definitions": "The barrier for holes is the channel's valence edge less the insulator's, and that for electrons is the insulator's conduction edge less the channel's. By our own rule, the glass's valence edge passes over one filled level for every 20 anions, which in oxides usually puts it 0.2 to 0.7 eV under the highest, and with nitrogen can put it further. Its conduction edge passes over up to as many empty levels that are spread over fewer than ten atoms.", "run_times": ["r²SCAN and HSE06 on the channel's crystal in our DFT code (8 atoms): 227 s on 16 vCPUs (AMD EPYC).", "melt, quench and vibrations of the glass with PET-MAD, 6 runs (104 atoms): 1,535 to 2,185 s each on 4 vCPUs (AMD EPYC).", "r²SCAN relaxation of the glass in our DFT code, 6 runs (104 atoms): 171 to 678 s each on 16 vCPUs (AMD EPYC, Intel Xeon).", "levels of the glass in our DFT code, once with HSE06 and twice with dielectric-dependent PBE0, 6 runs (104 atoms): 225 to 460 s each on 16 vCPUs (AMD EPYC, Intel Xeon).", "melt and quench of the insulator on the channel with PET-MAD, 10 runs (230 atoms): 650 to 1,394 s each on 16 vCPUs (AMD EPYC, Intel Xeon).", "r²SCAN relaxation of the stack in our DFT code, 10 runs (230 atoms): 234 to 613 s each on 16 vCPUs (AMD EPYC, Intel Xeon)."]}